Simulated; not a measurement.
{"formula": "GaSCl", "space_group": "Pmn2_1", "property": "lattice thermal conductivity", "of": {"temperature_K": 300}, "method": {"name": "the phonons' Boltzmann equation with three-phonon, four-phonon and isotope scattering, and wave-like tunnelling between branches, on forces from r²SCAN+rVV10", "program": "The DFT code, phono3py 4.13 and FourPhonon 1.3, with our own scripts for the force constants", "known_error": "In our test of r²SCAN+rVV10 near 300 K on 14 crystals of layers or chains, and none of molecules, it was typically a factor of 1.4 from the measured value, and mostly too high."}, "notes": ["The crystal is taken as perfectly ordered, and any mixing of its elements on one kind of site, as in a solid solution, would usually lower the conductivity, and greatly if their masses differ widely.", "The conductivity is a mean over directions, for the perfect lattice as it is at 0 K, whether or not that survives to this temperature.", "The force constants were fitted to the forces in 244 randomly displaced supercells, with Born charges found by perturbation theory with r²SCAN.", "Across weak bonds the value is the least sure: in three layered crystals, other random supercells moved it by 11 to 24%, and the ratio of the best direction to the worst by up to 37%.", "The strongest bonds set the cubic forces' share, which says little of a loosely held atom.", "The carriers' medians are weighted by the heat that each mode carries, and that of the free path needn't be the product of the other two. These medians follow whichever modes still carry the heat, so more scattering can raise them.", "The carriers' speed along a direction is only its part that way, and the figures that name no direction are of the mean.", "Branches are counted from the lowest at each wavevector.", "The phonons' mesh has 1,989 wavevectors, and a listed mode's share of the heat is that of all its equivalent wavevectors together. The modes nearest Γ also stand for the longer waves that the mesh misses, so their shares, and those of the lowest frequencies, depend on the mesh. The four-phonon rates are sampled at random, so the lifetime and share of a mode that is scattered mostly that way can be far off.", "Tunnelling between branches is in the conductivity, and is left out of the shares of the heat and of the medians.", "The grains' walls are taken to scatter every phonon. The values by axis within one grain include tunnelling.", "Wavevectors q are in the reciprocal axes of the conventional cell.", "The remaining notes are on the crystal's structure and ground state.", "The gap in r²SCAN+rVV10 is typically 20 to 30% too narrow, by our tests."], "values": {"conductivity_W_per_m_K": 3.3, "conductivity_by_axis_W_per_m_K": {"a": 6.7, "b": 0.77, "c": 2.4}, "isotopically_pure_conductivity_W_per_m_K": 3.4, "conductivity_in_100_nm_grains_W_per_m_K": 2.7, "conductivity_by_axis_within_one_100_nm_grain_W_per_m_K": {"a": 5.5, "b": 0.57, "c": 2.0}, "frequency_below_which_heat_is_carried_in_100_nm_grains_cm-1": {"50%": 69, "90%": 159}, "percent_of_heat_by_the_lowest_three_branches_in_100_nm_grains": 58, "lattice_thermal_diffusivity_mm2_per_s": 2.1, "isochoric_heat_capacity_MJ_per_m3_K": 1.59, "heat_carriers": {"median_free_path_nm": 13, "median_speed_km_per_s": 2.0, "median_lifetime_ps": 6.2, "percent_of_heat_capacity_that_carries_half_the_heat": 3.8}, "heat_carriers_along_the_best_direction": {"median_speed_km_per_s": 1.9, "median_lifetime_ps": 5.9, "percent_of_heat_capacity_that_carries_half_the_heat": 3.2}, "heat_carriers_along_the_worst_direction": {"median_speed_km_per_s": 1.1, "median_lifetime_ps": 14, "percent_of_heat_capacity_that_carries_half_the_heat": 0.29}, "frequency_below_which_heat_is_carried_cm-1": {"50%": 60, "90%": 152}, "percent_of_heat_by_frequency_cm-1": {"0 to 50": 40, "50 to 100": 32, "100 to 150": 17, "150 to 200": 4, "200 to 250": 0, "250 to 300": 3, "over 300": 3}, "percent_of_heat_by_branch": {"1": 19, "2": 19, "3": 26, "4": 5, "5": 2, "6": 2, "7 to 18": 26}, "modes_that_carry_the_most_heat": [{"branch": 3, "at": "q = (1/17, 1/9, 0)", "equivalent_wavevectors": 4, "frequency_cm-1": 30, "speed_km_per_s": 5.0, "lifetime_ps": 32, "percent_of_heat": 2.5}, {"branch": 3, "at": "q = (1/17, 0, 0)", "equivalent_wavevectors": 2, "frequency_cm-1": 29, "speed_km_per_s": 5.1, "lifetime_ps": 41, "percent_of_heat": 2.0}, {"branch": 3, "at": "q = (1/17, 1/9, 1/13)", "equivalent_wavevectors": 8, "frequency_cm-1": 37, "speed_km_per_s": 4.8, "lifetime_ps": 11, "percent_of_heat": 1.4}, {"branch": 3, "at": "q = (0, 0, 1/13)", "equivalent_wavevectors": 2, "frequency_cm-1": 17, "speed_km_per_s": 3.5, "lifetime_ps": 46, "percent_of_heat": 0.9}, {"branch": 1, "at": "q = (1/17, 1/9, 1/13)", "equivalent_wavevectors": 8, "frequency_cm-1": 15, "speed_km_per_s": 2.0, "lifetime_ps": 42, "percent_of_heat": 0.9}, {"branch": 1, "at": "q = (0, 1/9, 1/13)", "equivalent_wavevectors": 4, "frequency_cm-1": 14, "speed_km_per_s": 2.0, "lifetime_ps": 73, "percent_of_heat": 0.9}, {"branch": 3, "at": "q = (1/17, 0, 1/13)", "equivalent_wavevectors": 4, "frequency_cm-1": 36, "speed_km_per_s": 4.9, "lifetime_ps": 12, "percent_of_heat": 0.9}, {"branch": 2, "at": "q = (1/17, 0, 0)", "equivalent_wavevectors": 2, "frequency_cm-1": 16, "speed_km_per_s": 3.1, "lifetime_ps": 44, "percent_of_heat": 0.8}], "heat_capacity_weighted_anharmonic_linewidth_percent_of_frequency": 1.5, "cubic_forces_at_classical_thermal_displacements_percent_of_harmonic": 18, "four_phonon_percent_of_heat_carrying_phonons_scattering": 24, "tunnelling_percent_of_conductivity": 2}, "structure": {"cell": {"a": 3.646, "b": 7.365, "c": 5.232}, "sites": [["Ga", "2a", 0, 0.1279, 0], ["S", "2a", 0, 0.8612, 0.2306], ["Cl", "2a", 0, 0.3653, 0.2337]], "relaxed_in": "r²SCAN+rVV10", "starting_structure": "a calculated one from the Alexandria database"}, "ground_state": {"method": "r²SCAN+rVV10", "program": "dft", "energy_above_hull_meV_per_atom": 0, "magnetic_order": "none"}, "notes_on_the_results": {"notes": ["The conductivity would be 54% higher without four-phonon scattering, and 5% lower in the relaxation-time approximation. The rise without four-phonon scattering is more than those collisions' share suggests, partly since it rests on modes with little other scattering, which are sampled coarsely.", "Our own correction for the longest sound waves, which phono3py's mesh samples poorly, gives 6% of the conductivity.", "By the fitted force constants, the lowest optical mode at Γ is 69 cm⁻¹, moving the atoms mostly along a, with 92% of its kinetic energy on Cl; and the lowest mode of the waves that double the cell, at q = (0, 1/2, 0), is 14 cm⁻¹, moving the atoms mostly along a, with 56% of its kinetic energy on Ga, 26% on S and 19% on Cl. Under 40 cm⁻¹ the fit can be off by tens of cm⁻¹, and can hide a weak instability. A mode can be low because its atoms are heavy, so these shares needn't show which atom is held most loosely.", "A separate calculation of its harmonic spectrum, by frozen waves, found no imaginary mode at its own wavevectors."]}, "run_times": {"this_property": ["Drawing of randomly displaced supercells: 1 s on 4 vCPUs (AMD EPYC).", "r²SCAN+rVV10 single point, 246 runs: from 4 s (18 atoms, 2×2×2 k-mesh) to 28 s (30 atoms, 8 k-points) on 4 vCPUs, summing to 55 min.", "r²SCAN+rVV10 single point, 2 runs (30 atoms, 10 k-points): 7 to 16 s each on 16 vCPUs (Intel Xeon).", "r²SCAN DFPT permittivity and Born charges with their ground state (6 atoms, 105 k-points, further k-points of its own for the field's response): 57 s on 4 vCPUs (Intel Xeon).", "phono3py and FourPhonon, phonon Boltzmann transport with three-phonon scattering and randomly sampled four-phonon processes, after a fit of force constants to given forces (6 atoms, 1,989 three-phonon q-points): 4.5 min on 16 vCPUs (AMD EPYC).", "Together these used 5.1 vCPU-hours."]}}